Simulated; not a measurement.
{"material": "HfO2 with Ca on 6.25% of the cation sites and compensating vacancies on 3.12% of the O sites, as a (001) film at 0% biaxial strain", "wanted": "its permittivity, stiffness and piezoelectric constants", "series": ["HfO2 with n Ca on cation sites and n anion vacancies, in a cell of 32 formula units, as a (001) film at 0% strain: the number n changes", "Fluorite oxides with 2 Ca on cation sites and 2 anion vacancies, in a cell of 32 formula units, as a (001) film at 0% strain: the host changes", "HfO2 with 2 X on cation sites and 2 anion vacancies, in a cell of 32 formula units, as a (001) film at 0% strain: the element X changes", "HfO2 with 2 Ca on cation sites and 2 anion vacancies, in a cell of 32 formula units, as a (001) film: the strain changes"], "method": "Plane-wave PAW DFT in our DFT code, at 0 K, in a neutral periodic cell of 32 formula units, Hf30Ca2O62, with a smooth cutoff centred at 570 eV (510 in HSE06). Structures were searched with the learned potential PET-MAD, and relaxed on the forces of r²SCAN+rVV10. The cations are in one fixed quasi-random arrangement. Vacancies and guest anions are on the lowest sites that a search of each stress-free phase found. The search for the tetragonal phase leans against forms in which Hf and Zr lose their eighth bond, so such a form can lie lower. The film is a bulk cell with no surfaces, whose plane is held at this strain from the same composition's stress-free polar phase (positive is tensile). It can stretch and shear out of that plane. The other phases are clamped to that plane, each in the lowest of the orientations that fit it best. One that wasn't found may last in an orientation that fits less well. Values in r²SCAN, PBEsol and LDA are each relaxed again in that functional, on its own lattice. Gaps are between the last filled and the first empty level on four k-points that include Γ, after a search for lower electronic states, and HSE06's are on the r²SCAN+rVV10 structures. Optical permittivities and Born charges are by perturbation theory, on k-points that our DFT code refines. The ions' harmonic response, the stiffness and the Berry phases are by finite differences on the k-point (¼, ¼, ¼).", "definitions": "Permittivities are relative and at fixed strain, stiffnesses are at fixed field, and piezoelectric constants are the proper ones. All are those of one domain, with no part from moving walls, hopping defects or a change of phase. Axes 1, 2 and 3 are x, y and z, which lie along or near each cell's a, b and c. In the polar phase a is the long axis, and c points along the polarisation as counted from the fluorite structure. The tetragonal phase has a cell like the fluorite's, and its fourfold axis is that of its largest shift, which is usually a. d33f is along the normal of the film, with the plane across it clamped. A mean is a third of the trace. Stiffnesses are the slopes of the stress in the strained state, and C13 is that of σ3. The effective polar frequency is that at which one vibration with all the Born charges' strength would give the ions' part of the permittivity. The shifts are means along axis 3, for a field or a strain along it, and linearity is tested only there. Coordinations are Hoppe's effective ones.", "known_errors": ["Mean errors of r²SCAN+rVV10 against measurements at room temperature, with marks that were set beforehand: monoclinic and polar fluorites' static permittivity, 17% on 4 values (mark 25%); bulk yttria-stabilised zirconia's static permittivity, 21% on 4 values (mark 20%) and 44% on 1 change with doping, which misses; doped tetragonal and cubic films' static permittivity, 41% on 6 values (mark 25%), which misses; yttria-stabilised zirconia's optical permittivity, 9% on 1 value (mark 10%).", "For HfO2 and its alloys alone, the sizes were off by these amounts: static permittivity −31 to +145% (8 values).", "For ZrO2 and its alloys alone, the sizes were off by these amounts: static permittivity −11 to +27% (6 values); optical permittivity +9% (1 value).", "Laboratories differ by up to about half on these permittivities. Stiffnesses, piezoelectric constants, strained films and uncompensated vacancies weren't checked against measurements.", "Against denser k-meshes, in one or two doped cells, the semilocal permittivities, stiffnesses and e33 moved by 0.2% at most, and the shears' e by under 2%, but the one k-point splits tetragonal HfO2's two equal principal values by up to 6%.", "In 16 polar cells VASP, along our DFT code's patterns of shifts, differed on average by 2.9% in the ions' part of ε33, 3.7% in e33 and 0.6% in C33.", "In 3 doped hafnias, the standard deviation between two or three quasi-random arrangements was 0 to 2% in the monoclinic phase's mean static permittivity, 1 to 5% in the polar one's, 18 to 39% in the tetragonal one's and 7 to 43% in e33.", "In 5 doped zirconias, the standard deviation between two or three quasi-random arrangements was 0 to 1% in the monoclinic phase's mean static permittivity, 1 to 10% in the polar one's, 2 to 7% in the tetragonal one's and 3 to 32% in e33."], "doubts": ["Some of these results are doubtful; see the notes after them."], "phases": {"polar orthorhombic (Pca2₁)": {"mean_static_permittivity": {"r²SCAN+rVV10": 20.7, "r²SCAN": 21.3, "PBEsol": 21.9, "LDA": 20.8}, "static_permittivity_normal_to_the_film": {"r²SCAN+rVV10": 21.9, "r²SCAN": 22.6, "PBEsol": 22.9, "LDA": 21.7}, "static_permittivity_11_22_33": {"r²SCAN+rVV10": [18.7, 21.4, 21.9], "r²SCAN": [19.2, 22.1, 22.6], "PBEsol": [19.9, 23.1, 22.9], "LDA": [18.8, 21.9, 21.7]}, "mean_optical_permittivity": {"r²SCAN+rVV10": 4.61, "r²SCAN": 4.58, "PBEsol": 5.0, "LDA": 5.02}, "e33_C_per_m2": {"r²SCAN+rVV10": -1.18, "r²SCAN": -1.06, "PBEsol": -1.11, "LDA": -1.24}, "e31_C_per_m2": {"r²SCAN+rVV10": -1.13, "r²SCAN": -1.38, "PBEsol": -1.11, "LDA": -0.81}, "e32_C_per_m2": {"r²SCAN+rVV10": -1.41, "r²SCAN": -1.4, "PBEsol": -1.35, "LDA": -1.33}, "e15_C_per_m2": {"r²SCAN+rVV10": -0.18, "r²SCAN": -0.25, "PBEsol": -0.18, "LDA": -0.1}, "e24_C_per_m2": {"r²SCAN+rVV10": 0.52, "r²SCAN": 0.51, "PBEsol": 0.56, "LDA": 0.6}, "d33f_pm_per_V": {"r²SCAN+rVV10": -3.08, "r²SCAN": -2.74, "PBEsol": -3.0, "LDA": -3.23}, "C11_C22_C33_GPa": {"r²SCAN+rVV10": [373, 379, 384], "r²SCAN": [353, 378, 384], "PBEsol": [355, 363, 368], "LDA": [389, 382, 384]}, "C23_C13_C12_GPa": {"r²SCAN+rVV10": [128, 118, 148], "r²SCAN": [127, 109, 138], "PBEsol": [125, 116, 143], "LDA": [134, 133, 162]}, "C44_C55_C66_GPa": {"r²SCAN+rVV10": [90, 82, 116], "r²SCAN": [88, 77, 111], "PBEsol": [83, 76, 109], "LDA": [87, 84, 117]}, "gap_eV": {"r²SCAN+rVV10": 4.0, "r²SCAN": 4.09, "PBEsol": 3.6, "LDA": 3.55, "HSE06": 5.15}, "lattice_constants_A": {"r²SCAN+rVV10": [5.241, 5.023, 5.085], "r²SCAN": [5.257, 5.034, 5.1], "PBEsol": [5.238, 5.022, 5.083], "LDA": [5.19, 4.981, 5.038]}, "what_explains_them_in_r²SCAN+rVV10": {"angles_deg": [89.8, 90.0, 90.0], "volume_per_cation_site_A3": 33.46, "density_g_per_cm3": 9.966, "by_element": {"Ca": {"coordination": 5.9, "bond_A": 2.303, "bader_charge_e": 1.58, "mean_born_charge_e": 2.54, "shift_against_O_pm_per_MV_per_cm": 0.82, "shift_against_O_pm_per_percent_of_strain": -1.73}, "Hf": {"coordination": 6.6, "bond_A": 2.124, "bader_charge_e": 2.72, "mean_born_charge_e": 5.14, "shift_against_O_pm_per_MV_per_cm": 0.74, "shift_against_O_pm_per_percent_of_strain": -0.89}, "O": {"coordination": 3.4, "bond_A": 2.128, "bader_charge_e": -1.37, "mean_born_charge_e": -2.57}}, "mean_stress_in_the_plane_GPa": 0.1, "anions'_mean_polar_shift_A": 0.268, "vacancies'_and_guest_anions'_sites": [{"what": "anion vacancy", "bonded_sites": ["Ca", "Hf", "Hf"], "nearest_dopant_A": 2.0, "nearest_vacancy_A": 6.9}, {"what": "anion vacancy", "bonded_sites": ["Ca", "Hf", "Hf"], "nearest_dopant_A": 2.0, "nearest_vacancy_A": 6.9}], "effective_polar_frequency_per_cm": 305, "ions'_part_of_the_permittivity_33": {"linear": 17.4, "between fields of ±1 MV/cm": 17.4}, "with_the_ions_clamped": {"e33_C_per_m2": 0.53, "C33_GPa": 432}, "ions'_part_of_e33_C_per_m2": {"linear": -1.72, "between strains of ±0.5%": -1.72}}}, "tetragonal (P4₂/nmc)": {"orientation": "It has its fourfold axis in the film's plane.", "mean_static_permittivity": {"r²SCAN+rVV10": 25.7, "r²SCAN": 26.9, "PBEsol": 27.4, "LDA": 25.8}, "static_permittivity_normal_to_the_film": {"r²SCAN+rVV10": 26.8, "r²SCAN": 28.1, "PBEsol": 28.6, "LDA": 27.0}, "static_permittivity's_principal_values": {"r²SCAN+rVV10": [22.4, 26.3, 28.6], "r²SCAN": [23.0, 27.4, 30.4], "PBEsol": [23.9, 28.2, 30.2], "LDA": [22.8, 26.7, 28.0]}, "mean_optical_permittivity": {"r²SCAN+rVV10": 4.62, "r²SCAN": 4.59, "PBEsol": 5.01, "LDA": 5.03}, "gap_eV": {"r²SCAN+rVV10": 4.64, "r²SCAN": 4.69, "PBEsol": 4.11, "LDA": 4.07, "HSE06": 5.79}, "lattice_constants_A": {"r²SCAN+rVV10": [5.241, 5.023, 5.079], "r²SCAN": [5.257, 5.034, 5.092], "PBEsol": [5.238, 5.022, 5.076], "LDA": [5.19, 4.981, 5.031]}, "share_of_Hf_and_Zr_with_eight_bonds_of_those_that_vacancies_allow": {"r²SCAN+rVV10": 0.31, "r²SCAN": 0.31, "PBEsol": 0.31, "LDA": 0.36}, "what_explains_them_in_r²SCAN+rVV10": {"angles_deg": [89.8, 88.3, 90.0], "volume_per_cation_site_A3": 33.41, "density_g_per_cm3": 9.983, "by_element": {"Ca": {"coordination": 6.9, "bond_A": 2.387, "bader_charge_e": 1.6, "mean_born_charge_e": 2.53, "shift_against_O_pm_per_MV_per_cm": 0.78}, "Hf": {"coordination": 6.6, "bond_A": 2.13, "bader_charge_e": 2.73, "mean_born_charge_e": 5.17, "shift_against_O_pm_per_MV_per_cm": 0.89}, "O": {"coordination": 3.4, "bond_A": 2.138, "bader_charge_e": -1.37, "mean_born_charge_e": -2.58}}, "mean_stress_in_the_plane_GPa": 1.0, "anions'_mean_tetragonal_shift_along_a_b_c_A": [0.18, 0.07, 0.07], "vacancies'_and_guest_anions'_sites": [{"what": "anion vacancy", "bonded_sites": ["Ca", "Hf", "Hf", "Hf"], "nearest_dopant_A": 2.1, "nearest_vacancy_A": 3.3}, {"what": "anion vacancy", "bonded_sites": ["Ca", "Hf", "Hf", "Hf"], "nearest_dopant_A": 2.0, "nearest_vacancy_A": 3.3}], "effective_polar_frequency_per_cm": 266, "ions'_part_of_the_permittivity_33": {"linear": 22.1, "between fields of ±1 MV/cm": 22.2}}}, "monoclinic (P2₁/c)": {"orientation": "It has its long axis (when stress-free) along the film's normal and its twofold axis in the film's plane.", "mean_static_permittivity": {"r²SCAN+rVV10": 16.8, "r²SCAN": 17.3, "PBEsol": 17.7, "LDA": 16.9}, "static_permittivity_normal_to_the_film": {"r²SCAN+rVV10": 14.7, "r²SCAN": 15.1, "PBEsol": 15.4, "LDA": 14.5}, "static_permittivity's_principal_values": {"r²SCAN+rVV10": [14.3, 17.8, 18.3], "r²SCAN": [14.7, 18.2, 18.9], "PBEsol": [15.0, 18.9, 19.3], "LDA": [14.3, 18.0, 18.3]}, "mean_optical_permittivity": {"r²SCAN+rVV10": 4.48, "r²SCAN": 4.45, "PBEsol": 4.84, "LDA": 4.87}, "gap_eV": {"r²SCAN+rVV10": 3.96, "r²SCAN": 4.06, "PBEsol": 3.58, "LDA": 3.49, "HSE06": 5.12}, "lattice_constants_A": {"r²SCAN+rVV10": [5.241, 5.023, 5.282], "r²SCAN": [5.257, 5.034, 5.306], "PBEsol": [5.238, 5.022, 5.29], "LDA": [5.19, 4.981, 5.239]}, "what_explains_them_in_r²SCAN+rVV10": {"angles_deg": [98.4, 90.0, 90.0], "volume_per_cation_site_A3": 34.38, "density_g_per_cm3": 9.699, "by_element": {"Ca": {"coordination": 5.8, "bond_A": 2.261, "bader_charge_e": 1.57, "mean_born_charge_e": 2.52, "shift_against_O_pm_per_MV_per_cm": 0.48}, "Hf": {"coordination": 6.5, "bond_A": 2.119, "bader_charge_e": 2.71, "mean_born_charge_e": 5.07, "shift_against_O_pm_per_MV_per_cm": 0.42}, "O": {"coordination": 3.4, "bond_A": 2.125, "bader_charge_e": -1.36, "mean_born_charge_e": -2.53}}, "mean_stress_in_the_plane_GPa": -1.0, "vacancies'_and_guest_anions'_sites": [{"what": "anion vacancy", "bonded_sites": ["Ca", "Hf", "Hf"], "nearest_dopant_A": 2.0, "nearest_vacancy_A": 4.7}, {"what": "anion vacancy", "bonded_sites": ["Ca", "Hf", "Hf"], "nearest_dopant_A": 2.1, "nearest_vacancy_A": 4.7}], "effective_polar_frequency_per_cm": 343, "ions'_part_of_the_permittivity_33": {"linear": 10.3, "between fields of ±1 MV/cm": 10.4}}}}, "r²SCAN+rVV10_structure_of_the_polar_phase": {"cell_A": [[10.482, 0.0, 0.0], [0.0, 10.045, 0.0], [0.003, 0.032, 10.17]], "fractional_positions": {"Ca": "0.9879 0.9940 0.9911; 0.7622 0.4905 0.7465", "Hf": "0.9825 0.9898 0.5038; 0.0158 0.7547 0.7517; 0.0185 0.7576 0.2497; 0.9835 0.4861 0.9951; 0.9800 0.4932 0.5030; 0.0125 0.2588 0.7477; 0.0098 0.2683 0.2677; 0.7668 0.9857 0.7462; 0.7702 0.9952 0.2525; 0.7423 0.7678 0.0183; 0.7343 0.7600 0.4969; 0.7669 0.4928 0.2498; 0.7344 0.2558 0.0011; 0.7316 0.2572 0.5025; 0.4838 0.9886 0.9972; 0.4815 0.9927 0.4978; 0.4992 0.7645 0.7396; 0.5155 0.7592 0.2498; 0.4917 0.4918 0.0025; 0.4861 0.4869 0.5022; 0.5191 0.2566 0.7500; 0.5180 0.2574 0.2507; 0.2570 0.9902 0.7537; 0.2642 0.9891 0.2514; 0.2326 0.7562 0.0001; 0.2304 0.7575 0.4990; 0.2674 0.4906 0.7465; 0.2683 0.4905 0.2477; 0.2519 0.2640 0.9910; 0.2341 0.2569 0.4986", "O": "0.8560 0.8424 0.8706; 0.8813 0.8482 0.6244; 0.8689 0.8566 0.3772; 0.8778 0.8470 0.1340; 0.9392 0.5894 0.8261; 0.8200 0.5928 0.5515; 0.9361 0.5863 0.3142; 0.8129 0.5851 0.0609; 0.8794 0.3344 0.8840; 0.8838 0.3486 0.6210; 0.8651 0.3557 0.3779; 0.8876 0.3569 0.1313; 0.9304 0.0828 0.7881; 0.8095 0.0809 0.5595; 0.9369 0.0910 0.3204; 0.8200 0.0992 0.0830; 0.6130 0.8631 0.8757; 0.6270 0.8912 0.6258; 0.6142 0.8939 0.3754; 0.6327 0.9018 0.1267; 0.5749 0.6525 0.5826; 0.6841 0.6633 0.3152; 0.5720 0.6598 0.0708; 0.6135 0.3841 0.8809; 0.6242 0.3841 0.6203; 0.6180 0.3963 0.3738; 0.6368 0.3917 0.1271; 0.6767 0.1445 0.8291; 0.5662 0.1527 0.5743; 0.6810 0.1600 0.3229; 0.5608 0.1570 0.0726; 0.3630 0.8566 0.8730; 0.3755 0.8585 0.6222; 0.3660 0.8526 0.3738; 0.3864 0.8554 0.1220; 0.4530 0.5907 0.8223; 0.3243 0.5943 0.5739; 0.4336 0.5885 0.3190; 0.3181 0.5848 0.0688; 0.3717 0.3596 0.8706; 0.3817 0.3521 0.6236; 0.3666 0.3553 0.3733; 0.3886 0.3555 0.1235; 0.4244 0.0921 0.8246; 0.3136 0.0908 0.5737; 0.4303 0.0910 0.3225; 0.3056 0.0884 0.0709; 0.1211 0.8807 0.8701; 0.1303 0.8951 0.6236; 0.1161 0.8933 0.3768; 0.1393 0.8852 0.1301; 0.1911 0.6555 0.8192; 0.0706 0.6567 0.5732; 0.1856 0.6564 0.3230; 0.0721 0.6473 0.0761; 0.1253 0.3950 0.8752; 0.1355 0.3930 0.6261; 0.1174 0.3987 0.3762; 0.1328 0.3571 0.1228; 0.1685 0.1498 0.8420; 0.0672 0.1616 0.5642; 0.1795 0.1588 0.3157"}}, "notes_on_the_results": {"doubts": ["In every method the tetragonal cell has distorted with the cell's own period, and only 31 to 36% of the Hf and Zr that could have eight bonds keep them. That can halve its permittivity."]}, "run_times": ["one phase's search with PET-MAD, and its r²SCAN+rVV10 relaxations in our DFT code, 3 runs (94 atoms): 1,249 to 2,101 s each on 4 vCPUs (AMD EPYC).", "one phase's search with PET-MAD, and its r²SCAN+rVV10 relaxations in our DFT code, 3 runs (94 atoms): 1,727 to 3,082 s each on 8 vCPUs (AMD EPYC).", "one phase's r²SCAN+rVV10 relaxations in our DFT code as a clamped film, with starts and steps from PET-MAD, 3 runs (94 atoms): 179 to 459 s each on 8 vCPUs (Intel Xeon).", "r²SCAN+rVV10 relaxations and responses to fields and strains, for 3 phases, in our DFT code (94 atoms): 3,693 s on 16 vCPUs (AMD EPYC).", "the phases relaxed again in r²SCAN, in our DFT code, with steps from PET-MAD (94 atoms): 168 s on 8 vCPUs (AMD EPYC).", "r²SCAN relaxations and responses to fields and strains, for 3 phases, in our DFT code (94 atoms): 1,988 s on 16 vCPUs (Intel Xeon).", "the phases relaxed again in PBEsol, in our DFT code, with steps from PET-MAD (94 atoms): 236 s on 8 vCPUs (Intel Xeon).", "PBEsol relaxations and responses to fields and strains, for 3 phases, in our DFT code (94 atoms): 2,884 s on 16 vCPUs (Intel Xeon).", "the phases relaxed again in LDA, in our DFT code, with steps from PET-MAD (94 atoms): 177 s on 8 vCPUs (AMD EPYC).", "LDA relaxations and responses to fields and strains, for 3 phases, in our DFT code (94 atoms): 1,428 s on 16 vCPUs (Intel Xeon).", "HSE06 single points in our DFT code, with a search for lower electronic states (94 atoms): 3,316 s on 16 vCPUs (Intel Xeon)."]}